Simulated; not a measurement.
{"formula": "LiAg2NpCl8", "space_group": "P2/m", "property": "magnetic ground state among collinear orders", "method": {"name": "r²SCAN+rVV10", "program": "dft", "known_error": "On compounds of Ce, Yb and the actinides in our tests, it told rightly whether a magnet has a net moment or is an antiferromagnet in 29 of 41, and gave moments to 30 of 43 that have no magnetic order."}, "notes": ["The moments are spins alone, and a site's is that within a sphere whose radius is about 0.4 of its atom's shortest bond.", "A label such as Cl1 counts that element's sites, in the structure's order.", "The values with spin–orbit coupling rest on a further run, with no atom moved and the spins started along c. All the others leave it out. A small change in an actinide's spin doesn't show that the coupling matters little.", "The polarisation is averaged over about 0.1 eV.", "A partly filled 5f shell has several states in r²SCAN, and a calculation can end in one that is up to 0.1 eV per atom above the lowest, with another gap and another ranking of the magnetic orders.", "The moments on neptunium are the spins alone, without the orbital moment, which opposes the spin and is usually as large or larger. The real moments on neptunium, and their order, may be quite different, or they may vanish.", "Without a U, r²SCAN+rVV10 can turn an insulating oxide or halide with moments into a metal.", "r²SCAN+rVV10 can give a metal moments that are too large, or that the real one lacks, and can choose the wrong order."], "caution": "Some of these results are doubtful; see the notes after them.", "structure": {"cell": {"a": 6.039, "b": 7.545, "c": 6.464, "beta": 94.73}, "sites": [["Li", "1a", 0, 0, 0], ["Ag", "2l", 0.5, 0.2287, 0.5], ["Np", "1b", 0, 0.5, 0], ["Cl", "2m", 0.2402, 0, 0.3399], ["Cl", "2n", 0.2669, 0.5, 0.3496], ["Cl", "4o", 0.2334, 0.2501, 0.8535]], "relaxed_in": "r²SCAN+rVV10", "starting_structure": "a calculated one from the Alexandria database"}, "values": {"magnetic_order": "ferromagnetic", "kind_of_order_is_decided_in_this_method": false, "net_moment_μB_per_formula_unit": 2.0, "magnetisation_T": 0.079, "site_moments_μB": {"Ag": -0.21, "Np": 2.83, "Cl1": -0.15, "Cl2": -0.1, "Cl3": -0.03}, "spin_polarisation_at_fermi_level_percent": 100, "whole_band_gap_of_the_insulating_spin_eV": 2.0, "with_spin_orbit": {"sizes_of_spin_moments_μB": {"Ag": 0.21, "Np": 2.67}, "net_spin_moment_μB_per_formula_unit": 1.87}, "without_it_on_the_same_k_points": {"sizes_of_spin_moments_μB": {"Ag": 0.21, "Np": 2.83}, "net_spin_moment_μB_per_formula_unit": 2.0}, "list_of_orders": [{"order": "parallel spins with another filling of the orbitals", "energy_meV_per_magnetic_atom": -238}, {"order": "spins opposed in all of the Np–Np pairs at 6.04 Å, all at 6.46 Å and none at 7.55 Å", "energy_meV_per_magnetic_atom": -235}, {"order": "spins opposed in none of the Np–Np pairs at 6.04 Å, none at 6.46 Å and all at 7.55 Å", "energy_meV_per_magnetic_atom": -217}, {"order": "spins opposed in all of the Np–Np pairs at 6.04 Å, none at 6.46 Å and none at 7.55 Å", "energy_meV_per_magnetic_atom": -212}, {"order": "parallel spins", "energy_meV_per_magnetic_atom": 0}]}, "ground_state": {"method": "r²SCAN+rVV10", "program": "dft", "energy_above_hull_meV_per_atom": 27}, "notes_on_the_results": {"notes": ["By their coarse meshes of k-points, the list's energies can be several meV off.", "The magnetic order is undecided, since the lowest states are too close to rank with confidence. One of them has opposed spins and no net moment, and the values are for another.", "This is the lowest state found from 18 collinear starts. The list's distances and energies, per Np, are from rougher runs with fewer k-points, on the structure relaxed from parallel spins. With the full k-points, and relaxed only where that promised a gain, the best other state lies 2.4 meV per Np higher. The list leaves out further states, from −212 up.", "The rougher runs and the final ones disagree by far more than their k-points explain, so they probably reached different fillings of the orbitals. So the differences from parallel spins in the list aren't couplings of the spins, and the order is in doubt.", "The ground state's Fermi level lies about 0.2 eV below a gap of about 0.9 eV, with 1 hole between them for every 12 atoms. It is a half-metal, with its gap in the minority spin. r²SCAN puts the filled 5f levels of neptunium too high and the empty ones too low, which can close a gap, and then makes its magnetic order and spin polarisation unreliable.", "Spin–orbit coupling takes the ground state's density of states at the Fermi level from 0.10 to 0.29 per eV per atom."]}}